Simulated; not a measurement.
{"formula": "Na2Ba2SrAl4F20", "space_group": "P2_1/c", "property": "Bader charges", "method": {"name": "r²SCAN, with Bader's analysis of the density", "program": "our DFT code", "known_error": "In our tests on over 100 crystals, our DFT code's and VASP's mean charges of an element differed by 0.01 e in the median, and by about 0.3 e at most, in perchlorates, where our DFT code's match a calculation with all the electrons."}, "notes": ["A Bader charge is not an oxidation state: in a salt it's usually smaller, and in an alloy it also counts how the atoms share the space.", "Our own script averages the atoms' charges, and gives any maximum of the density on a bond between two like atoms of a non-metal or metalloid to those atoms.", "The remaining notes are on the crystal's structure and ground state.", "The gap of a halide in r²SCAN is typically 25 to 35% too narrow, by our tests."], "structure": {"cell": {"a": 5.233, "b": 20.233, "c": 8.735, "beta": 126.23}, "sites": [["Na", "4e", 0.2291, 0.0901, 0.7338], ["Ba", "4e", 0.0264, 0.2223, 0.0071], ["Sr", "2a", 0, 0, 0], ["Al", "4e", 0.2983, 0.6012, 0.2851], ["Al", "4e", 0.4787, 0.6374, 0.961], ["F", "4e", 0.0983, 0.6762, 0.8404], ["F", "4e", 0.121, 0.0995, 0.423], ["F", "4e", 0.184, 0.6043, 0.4421], ["F", "4e", 0.3088, 0.6891, 0.2791], ["F", "4e", 0.3082, 0.5136, 0.2998], ["F", "4e", 0.2888, 0.1021, 0.0153], ["F", "4e", 0.3119, 0.5672, 0.8066], ["F", "4e", 0.3413, 0.2067, 0.3827], ["F", "4e", 0.42, 0.5959, 0.1247], ["F", "4e", 0.4605, 0.1775, 0.6996]], "relaxed_in": "r²SCAN", "starting_structure": "a calculated one from the Materials Project"}, "values": {"mean_charges_e": {"Na": 0.91, "Ba": 1.77, "Sr": 1.77, "Al": 2.64, "F": -0.88}, "mean_basin_volumes_Å3": {"Na": 8.0, "Ba": 22.9, "Sr": 17.3, "Al": 3.0, "F": 14.0}}, "ground_state": {"method": "r²SCAN", "program": "our DFT code", "energy_above_hull_meV_per_atom": 1, "magnetic_order": "none"}, "run_times": {"this_property": ["Our DFT code, r²SCAN single point with Bader charges (58 atoms, 72 k-points): 43 s on 16 vCPUs (AMD EPYC)."]}}